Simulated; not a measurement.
{"formula": "RbLiPr2S4", "space_group": "Cmcm", "property": "effective masses", "method": {"name": "r²SCAN+rVV10 without spin–orbit coupling or phonons, as the bare bands' conductivity masses, averaged over each edge's carriers at 300 K", "program": "Our DFT code and BoltzTraP2 26.3.1", "known_error": "We have no test with 4f electrons in the core, and in our tests against HSE06 with spin–orbit coupling, r²SCAN's mean masses were 8% off for the electrons of 12 semiconductors and 13% off for the holes of nine, which were mostly too light."}, "notes": ["A carrier's mass is the harmonic mean over directions.", "The distance to the next band is the least at one k-point, among the states within 0.1 eV of the edge.", "Real 4f levels, which are left out, can lie within the gap, and then take the place of a band edge.", "Coordinates of k are in the reciprocal axes of the conventional cell.", "The remaining notes are on the crystal's structure and ground state.", "Pr is calculated as trivalent, with its 4f electrons held in the core, so their moment and levels are left out. Its PAW file is pslibrary's, regenerated with an added f projector that was set by agreement with VASP.", "The gap in r²SCAN+rVV10 is usually too narrow, but the 4f levels that are left out, above all Pr's and Tb's, can really lie inside a wide gap, and make the real one narrower still."], "caution": "Some of these results are doubtful; see the notes after them.", "values": {"electron_mass_mₑ": 0.59, "electron_masses_by_direction_mₑ": {"along a": 0.3, "along b": 0.77, "along c": 1.9}, "electron_density_of_states_mass_mₑ": 0.73, "effective_density_of_conduction_states_at_300_K_per_cm3": 1.6e+19, "conduction_bottom_at": "zone-boundary point k = (0, 1, 0)", "distance_to_the_next_conduction_band_eV": 0.0, "hole_mass_mₑ": 1.7, "hole_masses_by_direction_mₑ": {"along c": 0.78, "along a": 2.7, "along b": 5.8}, "hole_density_of_states_mass_mₑ": 4.4, "effective_density_of_valence_states_at_300_K_per_cm3": 2.3e+20, "valence_top_at": "near k = (0, 1, 0.33)", "distance_to_the_next_valence_band_eV": 0.0}, "structure": {"cell": {"a": 4.185, "b": 13.985, "c": 14.341}, "sites": [["Rb", "4c", 0, 0.1062, 0.25], ["Li", "4c", 0, 0.8329, 0.25], ["Pr", "8f", 0, 0.3661, 0.06], ["S", "4a", 0, 0, 0], ["S", "4c", 0, 0.4209, 0.25], ["S", "8f", 0, 0.2611, 0.6102]], "relaxed_in": "r²SCAN+rVV10", "starting_structure": "a calculated one from the Alexandria database"}, "ground_state": {"method": "r²SCAN+rVV10", "program": "our DFT code", "energy_above_hull_meV_per_atom": 0, "magnetic_order_without_4f_moments": "none"}, "notes_on_the_results": {"notes": ["HSE06 puts the valence top at Γ, so the holes' masses may differ from these."]}, "run_times": {"this_property": ["Our DFT code, r²SCAN+rVV10 single point with band energies, 6 runs (16 atoms, 24 k-points): from 15 s (bands at 151 k-points) to 26 s (bands at 245 k-points) on 16 vCPUs (Intel Xeon), summing to 2.0 min.", "BoltzTraP2, band interpolation and Boltzmann transport (16 atoms, 8 bands, 650 irreducible k-points): 19 s on 4 vCPUs (AMD EPYC).", "Together these used 34 vCPU-minutes."]}}